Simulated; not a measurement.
{"formula": "C22H36N4O8", "space_group": "P-1", "property": "Bader charges", "method": {"name": "r²SCAN+rVV10, with Bader's analysis of the density", "program": "our DFT code", "known_error": "In our tests on over 100 crystals, our DFT code's and VASP's mean charges of an element differed by 0.01 e in the median, and by about 0.3 e at most, in perchlorates, where our DFT code's match a calculation with all the electrons."}, "notes": ["Sites are numbered by element in the order of the structure's list, and are given only where an element's atoms differ by 0.05 e or more.", "A Bader charge is not an oxidation state: in a salt it's usually smaller, and in an alloy it also counts how the atoms share the space.", "Our own script averages the atoms' charges, and gives any maximum of the density on a bond between two like atoms of a non-metal or metalloid to those atoms.", "The remaining notes are on the crystal's structure and ground state.", "In a crystal of molecules, the gap in r²SCAN+rVV10 was typically 35 to 45% narrower than by G₀W₀ in our tests."], "structure": {"cell": {"a": 7.644, "b": 9.038, "c": 9.102, "alpha": 72.05, "beta": 76.2, "gamma": 79.05}, "sites": [["C", "2i", 0.0076, 0.2565, 0.4732], ["C", "2i", 0.0525, 0.5985, 0.6205], ["C", "2i", 0.0987, 0.2579, 0.2183], ["C", "2i", 0.1034, 0.1661, 0.371], ["C", "2i", 0.1761, 0.2208, 0.0679], ["C", "2i", 0.2929, 0.9669, 0.7392], ["C", "2i", 0.3147, 0.6986, 0.1849], ["C", "2i", 0.3215, 0.651, 0.9435], ["C", "2i", 0.3576, 0.1257, 0.681], ["C", "2i", 0.4196, 0.6983, 0.7746], ["C", "2i", 0.4382, 0.7149, 0.2841], ["H", "2i", 0.0157, 0.7791, 0.3999], ["H", "2i", 0.0301, 0.5059, 0.8648], ["H", "2i", 0.1279, 0.4952, 0.5893], ["H", "2i", 0.1689, 0.0472, 0.403], ["H", "2i", 0.1829, 0.7118, 0.9585], ["H", "2i", 0.1928, 0.9612, 0.673], ["H", "2i", 0.2088, 0.8, 0.1673], ["H", "2i", 0.2276, 0.9461, 0.8637], ["H", "2i", 0.2472, 0.593, 0.2472], ["H", "2i", 0.2438, 0.2176, 0.6904], ["H", "2i", 0.312, 0.5249, 0.9777], ["H", "2i", 0.3413, 0.6707, 0.7014], ["H", "2i", 0.3622, 0.7117, 0.4028], ["H", "2i", 0.4011, 0.1275, 0.8959], ["H", "2i", 0.4309, 0.146, 0.5591], ["H", "2i", 0.4193, 0.9595, 0.2033], ["H", "2i", 0.4494, 0.3803, 0.7102], ["H", "2i", 0.4446, 0.3675, 0.238], ["O", "2i", 0.1474, 0.3204, 0.9418], ["O", "2i", 0.2696, 0.0873, 0.0735], ["O", "2i", 0.4215, 0.6868, 0.0386], ["O", "2i", 0.4497, 0.858, 0.7178], ["N", "2i", 0.003, 0.4006, 0.2267], ["N", "2i", 0.4802, 0.1364, 0.7809]], "relaxed_in": "r²SCAN+rVV10", "starting_structure": "a measured one from the Crystallography Open Database"}, "values": {"mean_charges_e": {"C": 0.46, "H": 0.13, "O": -1.21, "N": -1.25}, "charges_of_unlike_sites_e": {"C1": -0.07, "C2": 0.39, "C3": 0.39, "C4": -0.04, "C5": 1.73, "C6": 0.51, "C7": 0.53, "C8": 0.48, "C9": 0.29, "C10": 0.51, "C11": 0.3, "H1": 0.04, "H2": 0.53, "H3": 0.07, "H4": 0.06, "H5": 0.03, "H6": 0.03, "H7": 0.04, "H8": 0.04, "H9": 0.02, "H10": 0.06, "H11": 0.06, "H12": 0.01, "H13": 0.05, "H14": 0.53, "H15": 0.07, "H16": 0.51, "H17": 0.06, "H18": 0.04, "O1": -1.29, "O2": -1.28, "O3": -1.13, "O4": -1.13, "N1": -1.36, "N2": -1.14}, "mean_basin_volumes_Å3": {"C": 8.5, "H": 5.8, "O": 15.0, "N": 11.7}}, "ground_state": {"method": "r²SCAN+rVV10", "program": "our DFT code", "energy_above_hull_meV_per_atom": 179, "magnetic_order": "none"}, "notes_on_the_results": {"notes": ["The basins leave out 3% of the cell, where the density is under 0.001 electrons per bohr³.", "The remaining notes are on the crystal's structure and ground state.", "Its volume ends 6% smaller than in the measured structure from which it began. The calculation leaves out thermal and zero-point expansion."]}, "run_times": {"this_property": ["Our DFT code, r²SCAN+rVV10 single point with Bader charges (70 atoms, 64 k-points): 42 s on 16 vCPUs (Intel Xeon)."]}}